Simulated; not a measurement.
{"formula": "Ba3Er2O5Cl2", "space_group": "I4/mmm", "property": "band gap under pressure", "method": {"name": "r²SCAN, from cells of slightly less and more volume with the shape and atoms relaxed, at 0 K", "program": "our DFT code", "known_error": "In our tests of r²SCAN on nine mostly stiff crystals without moments, the gap's dE/d ln V was on average 1.0 eV from the measured one and its dE/dP 7 meV per GPa, though a soft crystal's error per GPa can be many times that; none of those tests used our PAW files with 4f in the core."}, "notes": ["With 4f held in the core, the band edges are those of the other electrons, and the real crystal may have a 4f level between them.", "The remaining notes are on the crystal's structure and ground state.", "Er is calculated as trivalent, with its 4f electrons held in the core, so their moment and levels are left out. Its PAW file is pslibrary's, regenerated with an added f projector that was set by agreement with VASP.", "The gap in r²SCAN is usually too narrow, but the 4f levels that are left out, above all Pr's and Tb's, can really lie inside a wide gap, and make the real one narrower still."], "values": {"gap_slope_with_pressure_meV_per_GPa": -19.5, "gap_slope_with_log_volume_eV": 1.38, "least_direct_gap_slope_with_log_volume_eV": 1.34, "hydrostatic_bulk_modulus_GPa": 70.6}, "structure": {"cell": {"a": 4.386, "c": 24.819}, "sites": [["Ba", "2a", 0, 0, 0], ["Ba", "4e", 0, 0, 0.1612], ["Er", "4e", 0, 0, 0.4154], ["O", "2b", 0, 0, 0.5], ["O", "8g", 0, 0.5, 0.0956], ["Cl", "4e", 0, 0, 0.2954]], "relaxed_in": "r²SCAN", "starting_structure": "a calculated one from the Open Quantum Materials Database"}, "ground_state": {"method": "r²SCAN", "program": "our DFT code", "energy_above_hull_meV_per_atom": 0, "band_gap_eV": 4.23, "magnetic_order_without_4f_moments": "none"}, "notes_on_the_results": {"notes": ["With 2% less and more volume (steps of 0.02 in ln V), and the shape and atoms relaxed, the pressure changes by +1.54 and −1.29 GPa, which is a bulk modulus of 70.6 GPa. Each 1% of volume changes a by 0.23% and c by 0.54%.", "The r²SCAN gap changes by −25 meV when squeezed and by +30 meV when stretched, so dE/d ln V is 1.38 eV and dE/dP is −19.5 meV per GPa.", "The least direct gap changes by −24 meV when squeezed and by +29 meV when stretched, so its dE/d ln V is 1.34 eV and its dE/dP is −18.9 meV per GPa."]}, "run_times": {"this_property": ["Our DFT code, r²SCAN relaxation in a fixed cell, 7 runs (12 atoms, 144 k-points): from 9 s to 14 s (both of those: 4 steps) on 16 vCPUs (AMD EPYC), summing to 86 s.", "Our DFT code, r²SCAN single point with band energies, 3 runs (12 atoms, 49 k-points, bands at 26 k-points): 12 s each on 4 vCPUs (AMD EPYC), summing to 36 s.", "Together these used 25 vCPU-minutes."]}}